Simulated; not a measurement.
{"formula": "Ti2CoGa3", "space_group": "P6_3/mmc", "property": "optical response and colour of a metal", "method": {"name": "r²SCAN", "program": "dft", "known_error": "In our tests on 21 metals, its reflectance near 633 nm missed the measured one by 4 percentage points in the median, but by 19 to 28 in copper, TiN and AuAl₂, and in an earlier test by 38 in VN."}, "notes": ["The spectrum is that of independent particles, without local fields or spin–orbit coupling. The free electrons' damping isn't calculated, but taken as 0.1 eV. The transitions between bands are smeared by 0.1 eV, and their lifetimes, which would smooth peaks and dips, are left out.", "A reflectance is a flat surface's at normal incidence, and the colour is that of its mirror reflection in daylight. They and ε are means over polarisations. The film is free-standing and has that mean ε, and the sunlight is AM1.5G. The sphere is far smaller than the wavelength, and a value for a range is a mean over photon energy.", "These are the figures of the magnetic order that is given, and can change much with that order. The plasma energy and colour can be far off if the moments are false.", "The lowest plasmon is taken as the first energy at which ε₁ rises through zero with an ε₂ under 2, or under 5 if that zero is sharp. The strongest peak of energy loss can lie far higher. Over 8 eV ε₁ often grazes zero, so the plasmon can be many eV wide, and another zero could have counted. Its energy hasn't been tested against measurement.", "The remaining notes are on the crystal's structure and ground state.", "r²SCAN puts the magnetic metals Cr, Fe and Co too low in energy beside many of their compounds, so one that has been made can seem unstable, most of all where that element is among its competing phases.", "r²SCAN can give a metal moments that are too large, or that the real one lacks, and can choose the wrong order."], "values": {"unscreened_plasma_energy_of_free_electrons_eV": 2.51, "least_unscreened_plasma_energy_over_polarisations_eV": 2.46, "polarisation_of_plasmon_and_onset": "none, as they are those of the mean ε", "lowest_plasmon_eV": 16.98, "interband_onset_eV": null, "reflectance_percent": {"450 nm": 49, "550 nm": 53, "633 nm": 54, "650 nm": 53}, "permittivity_at_633_nm": {"ε1": 6.5, "ε2": 25}, "interband_ε2": {"0.5 eV": 38, "0.75 eV": 50, "1 eV": 40, "1.25 eV": 27, "1.5 eV": 23, "2 eV": 24, "3 eV": 14, "5 eV": 12}, "colour_CIELAB": {"L*": 78, "a*": -1, "b*": 4, "C*": 4}, "sunlight_absorbed_by_an_opaque_piece_percent": 46, "daylight_through_a_10_nm_film_percent": 20, "width_of_hyperbolic_range_eV": 0.0, "absorption_of_a_small_sphere_in_water_um2_per_um3": {"400 to 700 nm": 13, "700 to 1350 nm": 4.7}, "mean_interband_ε2_from_800_to_2500_nm": 37}, "structure": {"cell": {"a": 5.041, "c": 7.834}, "sites": [["Ti", "4f", "1/3", "2/3", 0.0626], ["Co", "2a", 0, 0, 0], ["Ga", "6h", 0.8314, 0.6628, 0.25]], "relaxed_in": "r²SCAN", "starting_structure": "a calculated one from the Alexandria database"}, "ground_state": {"method": "r²SCAN", "program": "dft", "energy_above_hull_meV_per_atom": 52, "magnetic_order": "ferromagnetic"}, "notes_on_the_results": {"notes": ["The free electrons' plasma energy is 2.51 eV (2.5 across c and 2.6 along c). The mean ε₁ first rises through zero at 0.32 eV, but with an ε₂ of 55 that is too damped to count as a plasmon. The lowest zero that is sharp, or has little loss, is the plasmon at 16.98 eV.", "Up to 8 eV, the mean ε₂ of the transitions between bands has a local peak of 52 at 0.7 eV. It is already over 1 at 0.3 eV, the lowest energy that is looked at, so no onset is given. A clear window, in which it stays under 1 just above the plasmon, is looked for only where the plasmon lies under 5 eV.", "The absorption of a small sphere of it in water has no strong, clear peak between 0.5 and 5 eV, but rises to 41 μm² per μm³ by 5 eV. The sphere's plasmon needs ε₁ near −3.5 and a small ε₂.", "From 4.77 eV to 5.62 eV, ε₁ is negative for one polarisation and positive for another, and that is the widest of several such stretches. But to count as hyperbolic it has to be larger in size than ε₂ in both, and no such range is 0.05 eV wide. Within that stretch it comes nearest at 5.32 eV, where ε is 3.1 + 13i across c and −2.6 + 11i along c."]}, "run_times": {"this_property": ["r²SCAN single point with independent-particle optics (12 atoms, 700 k-points, 168 bands, k·p interpolation between the k-points, spin-polarised): 75 s on 16 vCPUs (AMD EPYC)."]}}